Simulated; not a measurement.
{"material": "amorphous As₂₇Te₇₃", "family": "selector and phase-change alloys", "design": {"base": "Te", "second": "As", "second_percent": 27, "third": null, "third_percent": 0, "fourth": null, "fourth_percent": 0}, "nominal_atomic_percent": {"As": 27.0, "Te": 73.0}, "method": "One cell of this glass, which learned potentials quenched from the melt and DFT then relaxed. One cell's values scatter about the glass's. The melts were cooled under a load, which was chosen to bring six trial glasses near their measured densities. So fast a quench leaves more disorder than a real glass has, and the composition may really crystallise or unmix. VASP then calculated the cells in r²SCAN+rVV10 at one k-point, without spin. A cell counts as relaxed if no force is over 0.15 eV/Å. A learned potential proposes how the ions follow a strain or a field, and directions in which it slides are pinned. That can leave one cell's modulus a fifth too high. The moduli are Voigt's averages, an upper bound. Neighbours are counted within 0.4 Å of the sum of their covalent radii but not across four-membered rings, and their means are over the atoms. The mean bond length averages each kind of bond's median. The formation energy is from the elements' crystals and molecules, whose runs had their own cutoff and k-meshes, with no correction. The electrons' responses are plain r²SCAN's. The spectrum is of independent electrons on a finer mesh, with the empty bands raised by HSE06's shift. Tauc's line is fitted where α is 100,000 to 400,000 per cm. The index is at 1550 nm, from that spectrum alone. The index leaves out the defects' absorption, below the Tauc gap or under 0.25 eV in r²SCAN. A nearly gapless cell's index can be a fifth from the others'.", "check_against_measurements": {"summary": "Against measurements on chalcogenide films and glasses, this method's mean error, and its root-mean-square error in a change, were: density 3% low and 4% (32 cases, and 1 with no value); Young's modulus 14% low and 20% (32 cases); index 7% high and 11% (18 cases); dielectric constant κ 4% high and 24% (8 cases, and 2 with no value); Tauc gap 22% low and 29% (27 cases). Over amorphous materials of all sorts, they were 1% high and 2% for 50 bond lengths, and 1% high and 13% for 53 coordination numbers. Between like materials the Tauc gap did no better than predicting no change. There were too few cases to judge dielectric constant κ. No formation energy or thermal conductivity was compared.", "properties": {"density": {"bar": "met", "least_change_taken_as_resolved": "10%"}, "Young's modulus": {"bar": "missed, with an error in a change of 20%, against a bar of 13% and 44% for predicting no change", "least_change_taken_as_resolved": "22%"}, "refractive index": {"bar": "missed, with an error in a change of 11%, against a bar of 3.5% and 22% for predicting no change", "least_change_taken_as_resolved": "13%"}, "mean bond length": {"bar": "missed, with an error in a change of 2.7% among films, against a bar of 2% and 22% for predicting no change", "least_change_taken_as_resolved": "4%"}, "mean coordination number": {"bar": "missed, with an error in a change of 13% (15% among films), against a bar of 10% and 69% for predicting no change", "least_change_taken_as_resolved": "17%"}}, "failed": {"Tauc gap, between like materials": "an error in a change of 29%, against a bar of 9% and 24% for predicting no change"}}, "atoms_in_the_cell": {"As": 26, "Te": 71}, "density_g_per_cm3": 5.528, "youngs_modulus_gpa": 19.456, "mean_coordination": 2.433, "mean_bond_length_angstrom": 2.728, "formation_energy_ev_per_atom": 0.122, "refractive_index": 4.901, "tauc_gap_ev": 0.63, "bulk_modulus_gpa": 15.733, "shear_modulus_gpa": 7.518, "hse06_gap_between_levels_at_gamma_ev": 0.361, "failures": ["It gave no response to a field. Its gap in r²SCAN is under 0.25 eV, which is too narrow for a finite field."], "structure_from_the_learned_potential": {"cubic_cell_side_angstrom": 14.731, "positions_angstrom": {"As": [[13.63, 9.645, 10.808], [9.136, 4.787, 4.401], [2.646, 10.4, 1.82], [8.155, 8.803, 4.037], [9.048, 6.817, 2.84], [8.434, 10.445, 1.074], [2.484, 10.287, 11.131], [8.598, 12.22, 2.78], [6.209, 7.075, 10.309], [0.432, 11.658, 11.057], [8.0, 3.69, 1.195], [6.064, 12.314, 2.676], [14.256, 5.757, 8.872], [1.322, 13.343, 2.939], [4.709, 0.033, 5.284], [4.725, 12.267, 9.062], [13.205, 4.606, 6.836], [6.322, 1.603, 6.439], [7.431, 1.789, 10.206], [0.785, 4.061, 3.817], [7.442, 7.511, 6.026], [2.503, 9.994, 14.104], [0.296, 11.169, 2.289], [0.425, 7.64, 7.557], [8.882, 14.107, 1.181], [1.212, 7.86, 14.203]], "Te": [[13.321, 9.454, 8.182], [0.065, 0.706, 1.82], [7.19, 14.686, 8.323], [8.863, 11.634, 10.53], [4.869, 2.161, 10.821], [1.048, 8.04, 10.939], [1.051, 0.208, 13.557], [12.536, 13.082, 5.698], [10.347, 2.271, 6.168], [9.324, 5.109, 11.348], [1.758, 3.162, 13.289], [5.813, 5.378, 8.307], [3.666, 6.292, 12.927], [3.165, 5.002, 4.498], [7.651, 6.46, 0.579], [3.418, 5.868, 1.882], [9.59, 9.248, 12.4], [11.449, 7.631, 2.28], [5.939, 10.615, 10.789], [7.708, 9.7, 7.591], [2.24, 2.057, 2.931], [4.118, 13.008, 11.523], [2.568, 10.8, 8.529], [8.359, 13.726, 12.309], [2.911, 14.685, 7.4], [11.273, 9.36, 4.627], [8.293, 1.08, 3.119], [14.647, 12.047, 13.609], [0.128, 2.773, 5.979], [5.691, 8.714, 2.962], [11.941, 3.215, 14.347], [9.765, 6.359, 6.448], [11.668, 11.753, 3.037], [4.098, 2.5, 7.606], [10.216, 0.697, 11.117], [5.395, 1.17, 13.428], [6.577, 4.655, 4.48], [1.31, 7.651, 2.154], [6.383, 11.553, 14.565], [8.772, 7.482, 9.764], [3.388, 6.815, 8.141], [10.375, 6.677, 13.725], [1.943, 0.03, 10.856], [12.209, 3.897, 11.239], [3.164, 13.001, 1.139], [12.912, 6.681, 12.392], [9.055, 2.551, 13.852], [10.566, 10.975, 14.358], [14.694, 2.544, 10.752], [1.851, 4.669, 9.311], [11.766, 3.782, 2.418], [10.054, 14.173, 6.625], [10.154, 10.986, 7.021], [12.969, 1.478, 8.661], [11.729, 12.233, 9.996], [4.209, 8.782, 5.277], [13.942, 6.7, 5.388], [13.53, 8.882, 14.251], [8.496, 3.719, 8.801], [5.46, 3.308, 0.471], [6.301, 5.448, 12.446], [14.099, 13.77, 8.166], [0.37, 10.463, 4.833], [14.691, 4.257, 0.255], [5.743, 0.19, 2.222], [11.45, 1.319, 3.689], [11.483, 14.194, 1.102], [6.072, 12.573, 5.58], [3.105, 11.363, 5.175], [12.356, 13.897, 12.086], [4.846, 8.749, 13.922]]}}, "structure_relaxed_by_dft": {"cubic_cell_side_angstrom": 14.897, "positions_angstrom": {"As": [[13.934, 9.635, 10.966], [9.171, 4.814, 4.27], [2.639, 10.252, 1.932], [8.17, 8.891, 4.021], [9.211, 6.952, 2.834], [8.599, 10.565, 1.007], [2.653, 10.196, 11.323], [8.934, 12.308, 2.766], [6.248, 7.033, 10.173], [0.609, 11.604, 11.202], [7.955, 3.851, 1.283], [6.013, 12.64, 2.828], [14.509, 5.928, 8.873], [1.724, 13.385, 3.324], [4.749, 0.12, 5.447], [4.679, 12.423, 9.105], [13.312, 4.73, 6.937], [6.358, 1.622, 6.675], [7.342, 1.762, 10.491], [0.661, 4.133, 3.827], [7.382, 7.463, 5.942], [2.61, 10.299, 14.364], [0.491, 11.365, 2.528], [0.465, 7.794, 7.474], [9.214, 14.3, 1.259], [1.306, 8.127, 14.23]], "Te": [[13.442, 9.424, 8.339], [0.285, 0.253, 2.007], [7.124, 14.853, 8.581], [8.547, 11.876, 10.707], [4.784, 2.309, 11.057], [1.142, 8.017, 11.137], [1.199, 14.757, 13.78], [12.564, 13.281, 5.872], [10.785, 2.21, 6.223], [9.393, 5.086, 11.307], [1.671, 4.055, 13.23], [5.833, 5.29, 8.165], [3.827, 6.482, 13.063], [3.073, 5.069, 4.395], [7.87, 6.532, 0.514], [3.369, 6.028, 1.821], [9.789, 9.174, 12.557], [11.643, 7.73, 2.387], [6.088, 10.691, 10.789], [7.754, 9.608, 7.623], [2.164, 2.144, 2.969], [4.026, 13.197, 11.518], [2.684, 10.684, 8.733], [8.239, 13.775, 12.735], [3.038, 14.723, 7.513], [11.299, 9.48, 4.806], [8.704, 1.045, 3.296], [14.836, 12.083, 13.777], [0.082, 2.895, 6.033], [5.764, 8.9, 2.853], [11.567, 3.232, 14.536], [9.674, 6.218, 6.42], [11.543, 11.761, 3.193], [4.139, 2.525, 7.786], [10.123, 0.567, 11.434], [5.344, 1.463, 13.677], [6.595, 4.862, 4.3], [1.288, 7.854, 2.11], [6.62, 11.641, 14.552], [8.804, 7.535, 9.706], [3.444, 6.738, 7.832], [10.456, 6.685, 13.9], [1.832, 0.008, 11.03], [12.301, 4.016, 11.214], [3.609, 13.106, 1.505], [13.135, 6.565, 12.548], [8.83, 2.514, 14.093], [10.69, 11.022, 14.4], [0.036, 2.755, 10.956], [1.881, 4.7, 9.191], [12.008, 3.707, 2.322], [10.188, 14.397, 6.786], [10.147, 10.994, 7.212], [13.145, 1.642, 8.864], [12.395, 12.532, 9.993], [4.283, 8.856, 5.212], [13.991, 6.792, 5.426], [13.765, 9.068, 14.32], [8.502, 3.596, 9.001], [5.403, 3.445, 0.755], [6.448, 5.621, 12.427], [14.168, 14.016, 8.291], [0.404, 10.546, 5.066], [14.486, 5.041, 14.627], [6.091, 0.334, 2.396], [11.832, 1.195, 3.607], [11.817, 14.398, 1.068], [6.058, 12.748, 5.549], [3.071, 11.43, 5.516], [12.36, 14.04, 12.261], [4.995, 9.026, 14.174]]}}, "run_times": ["melt and quench on a learned NEP in LAMMPS, and an anneal on PET-MAD-S 1.6, 6 runs (97 to 103 atoms): 873 to 1,333 s each on 4 vCPUs (AMD EPYC).", "r²SCAN+rVV10 relaxation in VASP, 6 runs (97 to 103 atoms): 1,470 to 2,940 s each on 16 vCPUs (AMD EPYC, Intel Xeon).", "r²SCAN response to a field in VASP, with no result, 3 runs: 91 to 8,336 s each on 16 vCPUs (AMD EPYC, Intel Xeon).", "r²SCAN+rVV10 elastic constants in VASP, 6 runs (97 to 103 atoms): 1,064 to 1,875 s each on 16 vCPUs (AMD EPYC, Intel Xeon).", "HSE06 levels in VASP, 4 runs (97 to 103 atoms): 180 to 305 s each on 16 vCPUs (AMD EPYC, Intel Xeon).", "r²SCAN optical spectrum in VASP, 4 runs (97 to 103 atoms): 568 to 872 s each on 16 vCPUs (AMD EPYC).", "r²SCAN response to a field in VASP (103 atoms): 4,642 s on 16 vCPUs (Intel Xeon).", "r²SCAN+rVV10 force constants in VASP (103 atoms): 610 s on 16 vCPUs (AMD EPYC)."]}